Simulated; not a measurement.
{"formula": "CsI3", "space_group": "Pnma", "property": "spin–orbit splittings at the band edges", "method": {"name": "r²SCAN with spin–orbit coupling", "program": "dft", "known_error": "In our tests on 11 semiconductors with no atom heavier than tellurium, r²SCAN's split-off energies were typically 5% under the measured ones (in Carrier and Wei, arXiv:cond-mat/0403409), while its gaps are usually too narrow, and its spin splittings have had only one test against measurement (Sakano et al., arXiv:1205.3005)."}, "notes": ["The bands, and so the gap, were made self-consistent with spin–orbit coupling, with no atom moved.", "The crystal has an inversion, which with time reversal keeps every level twofold, so no band's spins are split.", "Coordinates of k are in the reciprocal axes of the conventional cell.", "The remaining notes are on the crystal's structure and ground state.", "The gap of a halide in r²SCAN+rVV10 is typically 25 to 35% too narrow, by our tests.", "With spin–orbit coupling a gap in r²SCAN+rVV10 is usually too narrow, so it needn't be nearer the real one than the gap without."], "structure": {"cell": {"a": 10.94, "b": 6.756, "c": 10.054}, "sites": [["Cs", "4c", 0.1724, 0.25, 0.0316], ["I", "4c", 0.1246, 0.25, 0.5486], ["I", "4c", 0.3368, 0.25, 0.3562], ["I", "4c", 0.4274, 0.25, 0.7613]], "relaxed_in": "r²SCAN+rVV10", "starting_structure": "a measured one from the Crystallography Open Database"}, "values": {"r²SCAN_gap_without_the_coupling_eV": 2.06, "r²SCAN_gap_with_the_coupling_eV": 1.89, "valence_top_at": "near k = (0, 0.33, 0)", "conduction_bottom_at": "near k = (0, 0, 0.42)", "valence_spin_splitting_meV": 0, "valence_spin_splitting_coefficient_α_eV_Å": 0, "conduction_spin_splitting_meV": 0, "conduction_spin_splitting_coefficient_α_eV_Å": 0}, "measured": ["Measured: band gap 1.79 eV (single crystal)."], "ground_state": {"method": "r²SCAN+rVV10", "program": "dft", "energy_above_hull_meV_per_atom": 0, "magnetic_order": "none"}, "notes_on_the_results": {"notes": ["Without the coupling, neither edge is a threefold level that lies clear of the other bands, so no split-off energy is given."]}, "run_times": {"this_property": ["r²SCAN single point, 2 runs (16 atoms): 18 s (16 k-points) and 21 s (54 k-points) on 4 vCPUs (Intel Xeon 6975P-C).", "r²SCAN single point with band energies, 4 runs (16 atoms, 16 k-points): from 25 s (bands at 4 k-points) to 91 s (bands at 27 k-points) on 4 vCPUs (Intel Xeon), summing to 3.7 min.", "r²SCAN+SOC single point with band energies (16 atoms, 16 k-points, with a search for the band edges over many further k-points): 31 s on 16 vCPUs (AMD EPYC).", "Together these used 26 vCPU-minutes."]}}